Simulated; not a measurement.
{"material": "amorphous Hf₅₀Ti₅₀ oxide", "family": "amorphous high-κ oxides", "design": {"base": "Hf", "second": "Ti", "second_percent": 50, "third": null, "third_percent": 0, "fourth": null, "fourth_percent": 0, "nitrogen": 0}, "nominal_atomic_percent": {"Hf": 16.67, "O": 66.67, "Ti": 16.67}, "method": "One cell of this glass, which learned potentials quenched from the melt and DFT then relaxed. One cell's values scatter about the glass's. Springs kept the hot anions from pairing. So fast a quench leaves more disorder than a real glass has, and the composition may really crystallise or unmix. VASP then calculated the cells in r²SCAN+rVV10 at one k-point, without spin. A cell counts as relaxed if no force is over 0.15 eV/Å. A learned potential proposes how the ions follow a strain or a field, and directions in which it slides are pinned. That can leave one cell's modulus a fifth too high. The moduli are Voigt's averages, an upper bound. Neighbours are counted within 1.32 times the cation's usual distance to its three nearest anions, and their means are over the cations. The mean bond length averages each kind of bond's median. The formation energy is from the elements' crystals and molecules, whose runs had their own cutoff and k-meshes, with no correction. The electrons' responses are plain r²SCAN's. The spectrum is of independent electrons on a finer mesh, with the empty bands raised by HSE06's shift. Tauc's line is fitted where α is 30,000 to 200,000 per cm, and no gap is given where it ends well below the cells' lowest transitions. The index is at 633 nm, from ε∞ in a finite field, with that spectrum's dispersion.", "check_against_measurements": {"summary": "Against measurements on dense films and bulk glasses of oxides and oxynitrides, this method's mean error, and its root-mean-square error in a change, were: density 1% low and 5% (45 cases); Young's modulus 18% low and 21% (29 cases); index 1% high and 3% (34 cases); dielectric constant κ 3% low and 37% (76 cases); Tauc gap 13% low and 23% (31 cases, and 1 with no value). Over amorphous materials of all sorts, they were 1% high and 2% for 50 bond lengths, and 1% high and 13% for 53 coordination numbers. No formation energy or thermal conductivity was compared.", "properties": {"density": {"bar": "met", "least_change_taken_as_resolved": "12%"}, "Young's modulus": {"bar": "missed, with an error in a change of 21% (23% among films), against a bar of 11% and 64% for predicting no change", "least_change_taken_as_resolved": "26%"}, "refractive index": {"bar": "missed, with an error in a change of 4.1% among films, against a bar of 3.5% and 19% for predicting no change", "least_change_taken_as_resolved": "7%"}, "dielectric constant κ": {"bar": "missed, with an error in a change of 37% (45% among films), against a bar of 15% and 90% for predicting no change", "least_change_taken_as_resolved": "57%"}, "Tauc gap": {"bar": "missed, with an error in a change of 23%, against a bar of 9% and 39% for predicting no change", "least_change_taken_as_resolved": "26%"}, "mean bond length": {"bar": "missed, with an error in a change of 2.7% among films, against a bar of 2% and 22% for predicting no change", "least_change_taken_as_resolved": "4%"}, "mean coordination number": {"bar": "missed, with an error in a change of 13% (15% among films), against a bar of 10% and 69% for predicting no change", "least_change_taken_as_resolved": "17%"}}}, "atoms_in_the_cell": {"Hf": 17, "O": 68, "Ti": 17}, "density_g_per_cm3": 6.927, "youngs_modulus_gpa": 145.687, "mean_coordination": 6.206, "mean_bond_length_angstrom": 2.032, "formation_energy_ev_per_atom": -3.518, "static_dielectric_constant": 24.272, "refractive_index": 2.268, "tauc_gap_ev": 4.209, "bulk_modulus_gpa": 120.968, "shear_modulus_gpa": 56.065, "electronic_dielectric_constant": 4.91, "hse06_gap_between_levels_at_gamma_ev": 4.297, "failures": [], "structure_from_the_learned_potential": {"cubic_cell_side_angstrom": 10.578, "positions_angstrom": {"Hf": [[8.652, 4.593, 4.448], [1.626, 1.894, 4.68], [3.715, 7.363, 6.621], [3.238, 5.266, 9.459], [7.521, 9.293, 0.524], [6.74, 1.239, 8.131], [1.702, 0.168, 7.469], [4.137, 1.019, 10.506], [7.815, 8.001, 3.671], [5.491, 3.087, 3.981], [5.736, 4.796, 6.865], [5.125, 10.313, 5.783], [6.545, 7.77, 8.37], [0.347, 4.606, 2.156], [0.915, 10.227, 0.233], [10.36, 9.84, 3.188], [7.583, 6.115, 1.014]], "O": [[1.37, 5.674, 0.181], [1.4, 9.05, 1.833], [1.792, 0.171, 3.648], [4.981, 0.717, 7.554], [9.288, 4.783, 6.519], [9.05, 8.551, 2.194], [9.412, 5.347, 0.69], [5.359, 0.978, 4.117], [4.974, 2.986, 5.97], [4.73, 2.113, 1.617], [8.953, 9.494, 4.705], [1.549, 4.127, 8.833], [3.208, 9.756, 10.405], [1.205, 2.749, 2.866], [7.622, 0.118, 2.212], [9.439, 9.738, 10.223], [9.602, 3.546, 8.915], [5.424, 8.6, 6.898], [4.976, 4.798, 3.027], [8.108, 2.179, 0.462], [4.087, 9.718, 2.408], [7.208, 10.025, 9.058], [0.949, 8.501, 4.255], [2.517, 8.899, 7.528], [0.743, 0.938, 9.203], [0.292, 7.171, 6.467], [7.837, 7.457, 10.112], [5.529, 8.302, 9.996], [6.218, 9.185, 4.156], [0.112, 4.97, 4.24], [6.775, 4.342, 5.071], [3.282, 7.388, 2.623], [3.511, 6.933, 0.196], [0.379, 0.798, 6.058], [9.703, 1.102, 3.84], [6.994, 2.652, 2.666], [3.439, 2.657, 3.813], [8.393, 8.381, 7.516], [4.713, 5.956, 5.484], [3.202, 3.559, 0.108], [3.081, 0.8, 6.003], [5.668, 10.336, 0.742], [2.485, 4.807, 2.495], [5.775, 2.029, 9.789], [7.895, 5.967, 2.988], [7.111, 3.239, 7.686], [7.291, 6.071, 7.471], [8.788, 6.77, 5.068], [7.101, 0.453, 6.119], [8.884, 1.08, 7.698], [3.675, 8.882, 5.068], [2.393, 6.379, 5.046], [6.415, 4.645, 0.416], [2.097, 3.096, 6.279], [6.561, 7.937, 1.823], [2.989, 1.572, 8.696], [0.625, 6.638, 2.501], [10.261, 0.581, 1.535], [2.27, 1.374, 0.795], [8.83, 2.593, 5.485], [9.264, 3.528, 2.754], [2.37, 6.45, 7.991], [1.092, 8.204, 10.089], [10.13, 6.407, 8.649], [4.885, 6.404, 8.149], [0.16, 9.379, 7.845], [4.238, 4.007, 8.122], [0.427, 3.325, 0.487]], "Ti": [[2.892, 2.951, 2.056], [9.099, 9.913, 8.462], [10.44, 4.92, 9.732], [8.958, 0.698, 5.538], [3.575, 2.526, 7.084], [0.66, 6.717, 4.705], [8.885, 3.186, 7.312], [8.801, 1.802, 2.111], [1.749, 7.218, 1.158], [5.818, 10.42, 2.794], [1.571, 2.609, 9.872], [4.366, 8.58, 0.704], [9.08, 6.658, 6.948], [6.435, 2.88, 0.808], [1.047, 7.7, 8.28], [2.689, 9.137, 3.56], [3.641, 5.832, 3.6]]}}, "structure_relaxed_by_dft": {"cubic_cell_side_angstrom": 10.577, "positions_angstrom": {"Hf": [[8.659, 4.592, 4.462], [1.66, 1.9, 4.689], [3.715, 7.365, 6.622], [3.241, 5.274, 9.461], [7.504, 9.281, 0.506], [6.751, 1.254, 8.131], [1.698, 0.176, 7.457], [4.126, 1.024, 10.511], [7.811, 8.0, 3.674], [5.483, 3.085, 3.966], [5.738, 4.796, 6.853], [5.114, 10.31, 5.772], [6.525, 7.761, 8.38], [0.332, 4.602, 2.167], [0.913, 10.218, 0.226], [10.35, 9.829, 3.186], [7.602, 6.118, 1.029]], "O": [[1.379, 5.695, 0.141], [1.398, 9.048, 1.837], [1.779, 0.173, 3.645], [4.987, 0.772, 7.52], [9.287, 4.792, 6.524], [9.06, 8.535, 2.204], [9.424, 5.344, 0.692], [5.332, 0.986, 4.124], [4.956, 3.008, 5.953], [4.711, 2.13, 1.618], [8.951, 9.486, 4.718], [1.563, 4.13, 8.835], [3.203, 9.756, 10.412], [1.19, 2.744, 2.88], [7.624, 0.098, 2.179], [9.426, 9.727, 10.229], [9.669, 3.507, 8.906], [5.408, 8.618, 6.919], [4.963, 4.808, 3.021], [8.123, 2.184, 0.445], [4.106, 9.703, 2.424], [7.198, 10.035, 9.058], [0.95, 8.495, 4.26], [2.503, 8.902, 7.505], [0.736, 0.935, 9.203], [0.297, 7.175, 6.478], [7.833, 7.442, 10.107], [5.564, 8.321, 10.037], [6.22, 9.207, 4.151], [0.119, 4.963, 4.244], [6.778, 4.325, 5.057], [3.258, 7.38, 2.625], [3.511, 6.953, 0.191], [0.384, 0.792, 6.032], [9.626, 1.082, 3.817], [6.978, 2.599, 2.654], [3.427, 2.691, 3.811], [8.385, 8.37, 7.533], [4.718, 5.965, 5.489], [3.199, 3.557, 0.104], [3.089, 0.78, 5.986], [5.653, 10.35, 0.751], [2.465, 4.812, 2.466], [5.768, 2.014, 9.787], [7.897, 5.963, 3.005], [7.131, 3.249, 7.679], [7.281, 6.081, 7.442], [8.831, 6.78, 5.065], [7.111, 0.465, 6.117], [8.887, 1.075, 7.706], [3.673, 8.872, 5.063], [2.385, 6.371, 5.052], [6.447, 4.635, 0.426], [2.09, 3.039, 6.34], [6.584, 7.924, 1.837], [2.995, 1.546, 8.716], [0.616, 6.635, 2.489], [10.26, 0.569, 1.538], [2.254, 1.372, 0.79], [8.87, 2.603, 5.492], [9.244, 3.523, 2.755], [2.382, 6.461, 7.993], [1.077, 8.207, 10.084], [10.129, 6.404, 8.645], [4.888, 6.405, 8.16], [0.158, 9.392, 7.857], [4.246, 4.006, 8.128], [0.444, 3.338, 0.502]], "Ti": [[2.868, 2.955, 2.032], [9.088, 9.908, 8.468], [10.447, 4.924, 9.726], [8.951, 0.689, 5.54], [3.609, 2.513, 7.115], [0.643, 6.719, 4.713], [8.913, 3.19, 7.308], [8.817, 1.789, 2.111], [1.735, 7.218, 1.154], [5.833, 10.456, 2.784], [1.551, 2.606, 9.862], [4.357, 8.582, 0.72], [9.07, 6.663, 6.955], [6.457, 2.866, 0.791], [1.051, 7.71, 8.266], [2.685, 9.146, 3.556], [3.618, 5.826, 3.592]]}}, "run_times": ["melt and quench on the learned potential PET-MAD-S 1.6, 6 runs (102 atoms): 5,687 to 14,822 s each on 4 vCPUs (Intel Xeon).", "r²SCAN+rVV10 relaxation in VASP, 6 runs (102 atoms): 399 to 1,999 s each on 16 vCPUs (AMD EPYC, Intel Xeon).", "r²SCAN response to a field in VASP, 4 runs (102 atoms): 1,159 to 2,016 s each on 16 vCPUs (AMD EPYC, Intel Xeon).", "r²SCAN+rVV10 force constants in VASP, 4 runs (102 atoms): 757 to 1,000 s each on 16 vCPUs (AMD EPYC, Intel Xeon).", "r²SCAN+rVV10 elastic constants in VASP, 6 runs (102 atoms): 985 to 2,666 s each on 16 vCPUs (AMD EPYC, Intel Xeon).", "HSE06 levels in VASP, 4 runs (102 atoms): 201 to 255 s each on 16 vCPUs (AMD EPYC, Intel Xeon).", "r²SCAN optical spectrum in VASP, 4 runs (102 atoms): 689 to 934 s each on 16 vCPUs (AMD EPYC, Intel Xeon)."]}